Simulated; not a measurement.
{"formula": "Ca3Au9Sn2", "space_group": "Immm", "property": "electric field gradients and quadrupole couplings", "method": {"name": "r²SCAN", "program": "dft", "known_error": "These runs use's own PAW data, which differ from the ground state's."}, "notes": ["The gradients are for atoms at rest. Vzz is the tensor's principal value of largest size. A coupling is the size of eQVzz/h, for the isotope's tabulated quadrupole moment Q (Stone, IAEA, INDC(NDS)-0833, 2021). A site's number counts its element's sites in the structure's order.", "Spin–orbit coupling is left out, which can move the gradients at and beside Au and Sn. In our tests it moved some heavy elements' by next to nothing, and Bi's in Bi₂Se₃ by over half."], "caution": "Some of these results are doubtful; see the notes after them.", "structure": {"cell": {"a": 4.322, "b": 10.451, "c": 13.494}, "sites": [["Ca", "2a", 0, 0, 0], ["Ca", "4i", 0, 0, 0.2891], ["Au", "2d", 0.5, 0, 0.5], ["Au", "8l", 0, 0.2973, 0.1464], ["Au", "8l", 0, 0.3721, 0.3485], ["Sn", "4h", 0, 0.1886, 0.5]], "relaxed_in": "r²SCAN", "starting_structure": "a calculated one from the Alexandria database"}, "values": {"sites": {"Ca1": {"Vzz_1e21_V_per_m2": 1.9, "asymmetry": 0.06, "isotope": "43Ca", "quadrupole_coupling_size_MHz": 1.87, "highest_NQR_line_MHz": 0.401}, "Ca2": {"Vzz_1e21_V_per_m2": -1.81, "asymmetry": 0.28, "isotope": "43Ca", "quadrupole_coupling_size_MHz": 1.79, "highest_NQR_line_MHz": 0.38}, "Au1": {"Vzz_1e21_V_per_m2": 3.96, "asymmetry": 0.8, "Vzz_axis": "along a", "isotope": "197Au", "quadrupole_coupling_size_MHz": 52.4, "highest_NQR_line_MHz": 28.9}, "Au2": {"Vzz_1e21_V_per_m2": 8.83, "asymmetry": 0.07, "Vzz_axis": "at 61° to its shortest bond (to Au)", "isotope": "197Au", "quadrupole_coupling_size_MHz": 117, "highest_NQR_line_MHz": 58.4}, "Au3": {"Vzz_1e21_V_per_m2": -21.7, "asymmetry": 0.14, "Vzz_axis": "towards a neighbouring Au", "isotope": "197Au", "quadrupole_coupling_size_MHz": 287, "highest_NQR_line_MHz": 144}, "Sn": {"Vzz_1e21_V_per_m2": 7.91, "asymmetry": 0.35}}}, "ground_state": {"method": "r²SCAN", "program": "dft", "energy_above_hull_meV_per_atom": 40, "magnetic_order": "none"}, "notes_on_the_results": {"notes": ["At Au1, a coarser mesh of k-points changes the gradient by 23%.", "At Au2, a coarser mesh of k-points changes the gradient by 5%.", "By Löwdin's projections in the DFT code, Au1's d orbitals hold 9.68 electrons, and dxy + dx²−y² − (dxz + dyz)/2 − dz² is +0.03, with z along the axis of Vzz; Au2's d orbitals hold 9.74 electrons, and dxy + dx²−y² − (dxz + dyz)/2 − dz² is −0.02, with z along the axis of Vzz; Au3's d orbitals hold 9.71 electrons, and dxy + dx²−y² − (dxz + dyz)/2 − dz² is +0.02, with z along the axis of Vzz. These counts move charge from anions to cations, so they compare only between sites with like neighbours, and to about 0.03 electron. A positive imbalance makes Vzz more positive, but uneven p orbitals, which aren't counted, often outweigh it.", "The gradient at Au1, Au2 and Au3 is less sure than the known error says. Those of linear gold(I) were 11 to 38% too small, and those of square-planar gold(III) up to 1.9 mm/s off, most of all where the measured one is near zero.", "At Ca1, Ca2 and Sn, a coarser mesh of k-points may change the gradient by up to a quarter, or by 0.04 × 10²¹ V/m² where it is small.", "Where the asymmetry is near 1, Vzz's sign and axis say little."]}, "run_times": {"this_property": ["r²SCAN single point with electric field gradients (14 atoms, 648 k-points): 2.8 min on 4 vCPUs (Intel Xeon).", "r²SCAN single point with electric field gradients on a coarser k-mesh as a check (14 atoms, 288 k-points): 52 s on 4 vCPUs (Intel Xeon).", "r²SCAN single point (14 atoms, 288 k-points): 18 s on 16 vCPUs (AMD EPYC).", "Together these used 19 vCPU-minutes."]}}